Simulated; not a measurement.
{"formula": "C13H14N2", "space_group": "P-1", "property": "spin–orbit splittings at the band edges", "method": {"name": "r²SCAN with spin–orbit coupling", "program": "dft", "known_error": "In our tests on 11 semiconductors with no atom heavier than tellurium, r²SCAN's split-off energies were typically 5% under the measured ones (in Carrier and Wei, arXiv:cond-mat/0403409), while its gaps are usually too narrow, and its spin splittings have had only one test against measurement (Sakano et al., arXiv:1205.3005)."}, "notes": ["The bands, and so the gap, were made self-consistent with spin–orbit coupling, with no atom moved.", "The crystal has an inversion, which with time reversal keeps every level twofold, so no band's spins are split.", "Coordinates of k are in the reciprocal axes of the conventional cell.", "The remaining notes are on the crystal's structure and ground state.", "In a crystal of molecules, the gap in r²SCAN+rVV10 was typically 35 to 45% narrower than by G₀W₀ in our tests."], "values": {"r²SCAN_gap_without_the_coupling_eV": 3.15, "r²SCAN_gap_with_the_coupling_eV": 3.15, "valence_top_at": "zone-boundary point k = (0, 0.5, 0)", "conduction_bottom_at": "zone-boundary point k = (0, 0.5, 0)", "valence_spin_splitting_meV": 0, "valence_spin_splitting_coefficient_α_eV_Å": 0, "conduction_spin_splitting_meV": 0, "conduction_spin_splitting_coefficient_α_eV_Å": 0}, "structure": {"cell": {"a": 6.944, "b": 7.361, "c": 10.74, "alpha": 106.84, "beta": 92.35, "gamma": 93.97}, "sites": [["C", "2i", 0.0068, 0.2929, 0.1483], ["C", "2i", 0.0328, 0.2435, 0.92], ["C", "2i", 0.0771, 0.7762, 0.9792], ["C", "2i", 0.1924, 0.3808, 0.167], ["C", "2i", 0.2115, 0.8071, 0.4641], ["C", "2i", 0.2212, 0.3334, 0.948], ["C", "2i", 0.2459, 0.0176, 0.5264], ["C", "2i", 0.2678, 0.1404, 0.449], ["C", "2i", 0.28, 0.8665, 0.0065], ["C", "2i", 0.2635, 0.0943, 0.6614], ["C", "2i", 0.309, 0.3345, 0.5066], ["C", "2i", 0.3044, 0.2903, 0.7202], ["C", "2i", 0.3278, 0.4104, 0.6414], ["H", "2i", 0.0283, 0.8041, 0.1797], ["H", "2i", 0.072, 0.7181, 0.7689], ["H", "2i", 0.0795, 0.771, 0.3999], ["H", "2i", 0.1974, 0.7308, 0.5369], ["H", "2i", 0.2603, 0.4398, 0.2647], ["H", "2i", 0.2547, 0.0827, 0.3435], ["H", "2i", 0.25, 0.0009, 0.7229], ["H", "2i", 0.2805, 1.0193, 0.055], ["H", "2i", 0.3323, 0.7553, 0.4054], ["H", "2i", 0.3284, 0.4294, 0.4469], ["H", "2i", 0.3623, 0.8048, 0.0709], ["H", "2i", 0.3556, 0.8477, 0.9172], ["H", "2i", 0.3613, 0.5621, 0.6866], ["H", "2i", 0.4566, 0.462, 0.8884], ["N", "2i", 0.2999, 0.4013, 0.0711], ["N", "2i", 0.3354, 0.3675, 0.8553]], "relaxed_in": "r²SCAN+rVV10", "starting_structure": "a measured one from the Crystallography Open Database"}, "ground_state": {"method": "r²SCAN+rVV10", "program": "dft", "energy_above_hull_meV_per_atom": 135, "magnetic_order": "none"}, "notes_on_the_results": {"notes": ["Without the coupling, neither edge is a threefold level that lies clear of the other bands, so no split-off energy is given.", "The remaining notes are on the crystal's structure and ground state.", "Its volume ends 7% smaller than in the measured structure from which it began. The calculation leaves out thermal and zero-point expansion."]}, "run_times": {"this_property": ["r²SCAN single point, 2 runs (58 atoms): 5 s (18 k-points) and 21 s (80 k-points) on 16 vCPUs.", "r²SCAN single point with band energies, 3 runs (58 atoms, 18 k-points): from 5 s (bands at 15 k-points) to 32 s (bands at 81 k-points) on 16 vCPUs, summing to 45 s.", "r²SCAN+SOC single point with band energies (58 atoms, 18 k-points, with a search for the band edges over many further k-points): 16 s on 16 vCPUs (AMD EPYC).", "Together these used 23 vCPU-minutes."]}}